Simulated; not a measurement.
{"formula": "Zr2NiPt9", "space_group": "P4/mmm", "property": "relaxed structure and formation energy", "method": {"name": "r²SCAN", "program": "our DFT code", "known_error": "On magnetic metals in our tests, it missed measured formation enthalpies by 0.08 eV per atom and volumes by 2% on average. Its competing phases and elements may have used any of our builds. Put on one zero, their energies agreed within 0.13 meV per atom in nine of ten, but about one magnetic run in fifty ended in another state."}, "notes": ["A learned potential took the relaxation's first steps, and DFT finished it. No distortion of lower symmetry was looked for, except any that an order of spins or orbitals brings, so the crystal may be unstable against one.", "The values with spin–orbit coupling rest on a further run, with no atom moved and the spins started along c. All the others leave it out. In our tests on six compounds, our DFT code and VASP differed by 0.01 eV per atom on average in the coupling's effect on the formation energy.", "The hull is built from a list of measured and predicted phases of these elements, in the same method. Most of those were relaxed by a learned potential and then loosely by DFT, which in a few left the potential's cell as it was.", "In our tests the cohesive energies of 22 transition metals missed by 0.4 eV per atom on average, and a compound carries its elements' errors in proportion.", "The states at the Fermi level are averaged over about 0.1 eV.", "A label such as Pt1 counts that element's sites, in the structure's order.", "The formation energy is relative to ω-Zr (lower in r²SCAN than its usual form), ferromagnetic fcc Ni and fcc Pt.", "Our list of phases has no other structure of this formula, so none was compared.", "r²SCAN can give a metal moments that are too large, or that the real one lacks, and can choose the wrong order."], "structure": {"cell": {"a": 3.976, "c": 11.902}, "sites": [["Zr", "2g", 0, 0, 0.3254], ["Ni", "1a", 0, 0, 0], ["Pt", "1c", 0.5, 0.5, 0], ["Pt", "2e", 0, 0.5, 0.5], ["Pt", "2h", 0.5, 0.5, 0.331], ["Pt", "4i", 0, 0.5, 0.1611]], "relaxed_in": "r²SCAN", "before_relaxation": {"source": "a calculated one from the Alexandria database", "space_group": "P4/mmm", "cell": {"a": 4.01, "c": 11.974}, "sites": [["Zr", "2g", 0, 0, 0.3252], ["Ni", "1a", 0, 0, 0], ["Pt", "1c", 0.5, 0.5, 0], ["Pt", "2e", 0, 0.5, 0.5], ["Pt", "2h", 0.5, 0.5, 0.3305], ["Pt", "4i", 0, 0.5, 0.1602]]}}, "values": {"formation_energy_eV_per_atom": -0.772, "energy_above_hull_meV_per_atom": 11, "cohesive_energy_eV_per_atom": 6.37, "band_gap_eV": 0.0, "states_at_fermi_level_per_eV_per_atom": 0.64, "unenhanced_sommerfeld_coefficient_mJ_per_K2_per_mol_of_atoms": 1.52, "density_g_per_cm3": 17.62, "volume_Å3_per_atom": 15.68, "magnetic_order": "antiferromagnetic", "kind_of_order_is_decided_in_this_method": true, "net_moment_μB_per_formula_unit": 0.0, "formation_energy_with_spin_orbit_eV_per_atom": -0.745, "band_gap_with_spin_orbit_eV": 0.0, "states_at_fermi_level_with_spin_orbit_per_eV_per_atom": 0.66, "dimensions_of_bonding": 3, "is_polar": false, "nearest_neighbours_Å": {"Ni–Pt": 2.76, "Pt–Pt": 2.76, "Zr–Pt": 2.79}, "neighbours": {"Zr": "12 Pt (4 at 2.79, 4 at 2.81 and 4 at 2.88 Å) [cuboctahedron]", "Ni": "12 Pt (8 at 2.76 and 4 at 2.81 Å) [cuboctahedron]", "Pt1": "8 Pt at 2.76 Å and 4 Ni at 2.81 Å [cuboctahedron]", "Pt2": "8 Pt (4 at 2.81 and 4 at 2.83 Å) and 4 Zr at 2.88 Å [cuboctahedron]", "Pt3": "4 Zr at 2.81 Å and 8 Pt (4 at 2.83 and 4 at 2.84 Å) [cuboctahedron]", "Pt4": "2 Ni at 2.76 Å, 8 Pt (2 at 2.76, 4 at 2.81 and 2 at 2.84 Å) and 2 Zr at 2.79 Å [cuboctahedron]"}, "shortest_distances_of_other_pairs_Å": {"Zr–Ni": 3.87, "Zr–Zr": 3.98, "Ni–Ni": 3.98}, "lowest_mixture_of_other_formulas": [{"formula": "ZrPt3", "space_group": "P6_3/mmc", "share_of_atoms": 0.6, "formation_energy_eV_per_atom": -1.119, "structure_is_from": "the Materials Project"}, {"formula": "NiPt2", "space_group": "I4/mmm", "share_of_atoms": 0.25, "formation_energy_eV_per_atom": -0.125, "structure_is_from": "Alexandria"}, {"formula": "ZrPt8", "space_group": "I4/mmm", "share_of_atoms": 0.15, "formation_energy_eV_per_atom": -0.544, "structure_is_from": "the Materials Project"}], "energy_above_that_mixture_meV_per_atom": 11}, "run_times": {"relaxation_and_ground_state": ["The learned potential PET-OMat, first guess at the structure, which DFT may not use (12 atoms): 10 s on 4 vCPUs (Intel Xeon).", "Our DFT code, r²SCAN single point, 3 runs (12 atoms): from 12 s (256 k-points, light settings) to 32 s (256 k-points, spin-polarised, light settings) on 4 vCPUs, summing to 62 s.", "Our DFT code, r²SCAN single point, 7 runs (spin-polarised): from 21 s (24 atoms, 128 k-points, light settings) to 1.7 min (24 atoms, 280 k-points) on 16 vCPUs (AMD EPYC), summing to 4.5 min.", "Our DFT code, r²SCAN relaxation, 2 runs (spin-polarised): 22 s (12 atoms, 196 k-points, 5 steps) and 42 s (24 atoms, 112 k-points, 4 steps) on 16 vCPUs (AMD EPYC).", "Our DFT code, r²SCAN single point with band energies (24 atoms, 280 k-points, bands at 117 k-points, spin-polarised): 1.7 min on 16 vCPUs (AMD EPYC).", "Our DFT code, r²SCAN single point with density of states (24 atoms, 60 k-points, 480-point k-mesh for the density of states, spin-polarised): 71 s on 16 vCPUs (AMD EPYC).", "Our DFT code, r²SCAN+SOC single point with density of states (24 atoms, 60 k-points, 480-point k-mesh for the density of states): 4.2 min on 16 vCPUs (AMD EPYC).", "Together these used 3.4 vCPU-hours."]}}